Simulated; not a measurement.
{"formula": "MnV3Sb2(PO4)6", "space_group": "P1", "property": "effective masses", "method": {"name": "r²SCAN+U without spin–orbit coupling or phonons, as the bare bands' conductivity masses, averaged over each edge's carriers at 300 K", "program": "The DFT code and BoltzTraP2 26.3.1"}, "notes": ["A carrier's mass is the harmonic mean over directions.", "The distance to the next band is the least at one k-point, among the states within 0.1 eV of the edge.", "A density-of-states mass is that of one band with both spins which would hold as many carriers.", "The moments are held in their order, which a real crystal may have lost at 300 K. Another order, even of nearly the same energy, can halve or double a heavy mass.", "Values are capped at 50 mₑ. A heavier mass is only rough, and the interpolation's noise can make it far too light.", "These masses can depend strongly on the U, and with the same U two codes differed by a quarter in one of our tests. Real carriers in such a crystal may hop as small polarons, which are left out.", "Coordinates of k are in the reciprocal axes of the conventional cell.", "The remaining notes are on the crystal's structure and ground state.", "In our tests on oxides, the gap in r²SCAN with a U missed measured ones by 0.5 eV on average, and was about as often too wide as too narrow.", "r²SCAN+U can choose the wrong magnetic order, or give one to a crystal that really has none.", "With a U, an order of the d orbitals can distort a crystal far more than it really does."], "caution": "Some of these results are doubtful; see the notes after them.", "values": {"electron_mass_mₑ": "over 50", "electron_masses_by_direction_mₑ": {"at 10° from b": 36, "at 24° from [110]": "over 50", "at 9° from the normal to the ab plane": "over 50"}, "electron_density_of_states_mass_mₑ": 9.3, "effective_density_of_conduction_states_at_300_K_per_cm3": 7.1e+20, "conduction_bottom_at": "zone-boundary point k = (0, 0.5, 0)", "distance_to_the_next_conduction_band_of_its_spin_eV": 0.01, "distance_to_the_conduction_bottom_of_the_other_spin_eV": 0.98, "hole_mass_mₑ": 21, "hole_masses_by_direction_mₑ": {"at 5° from [111]": 16, "at 12° from a": 22, "at 12° from [01−1]": 31}, "hole_density_of_states_mass_mₑ": 10, "effective_density_of_valence_states_at_300_K_per_cm3": 8.1e+20, "valence_top_at": "zone-boundary point k = (0, 0.5, −0.5)", "distance_to_the_next_valence_band_of_its_spin_eV": 0.01, "distance_to_the_valence_top_of_the_other_spin_eV": 1.62}, "structure": {"cell": {"a": 8.521, "b": 8.526, "c": 8.989, "alpha": 90.22, "beta": 118.18, "gamma": 119.86}, "sites": [["Mn", "1a", 0, 0, 0], ["V", "1a", 0.3851, 0.1956, 0.5792], ["V", "1a", 0.3881, 0.6962, 0.0834], ["V", "1a", 0.993, 0.4982, 0.4897], ["Sb", "1a", 0.7212, 0.8593, 0.5813], ["Sb", "1a", 0.7321, 0.3674, 0.0944], ["P", "1a", 0.1733, 0.7951, 0.2659], ["P", "1a", 0.1836, 0.8846, 0.7711], ["P", "1a", 0.4688, 0.5899, 0.7691], ["P", "1a", 0.4737, 0.3834, 0.2668], ["P", "1a", 0.8833, 0.2991, 0.7653], ["P", "1a", 0.8886, 0.0948, 0.2712], ["O", "1a", 0.0412, 0.592, 0.2923], ["O", "1a", 0.0668, 0.7227, 0.6002], ["O", "1a", 0.0766, 0.4596, 0.932], ["O", "1a", 0.0987, 0.1544, 0.441], ["O", "1a", 0.2554, 0.5363, 0.5974], ["O", "1a", 0.2809, 0.9494, 0.4314], ["O", "1a", 0.3129, 0.855, 0.939], ["O", "1a", 0.3142, 0.2115, 0.1024], ["O", "1a", 0.3174, 0.0734, 0.7539], ["O", "1a", 0.3446, 0.7956, 0.2519], ["O", "1a", 0.4583, 0.5531, 0.2447], ["O", "1a", 0.4754, 0.6307, 0.9356], ["O", "1a", 0.491, 0.3499, 0.4367], ["O", "1a", 0.5053, 0.4364, 0.7544], ["O", "1a", 0.6447, 0.7795, 0.7654], ["O", "1a", 0.6735, 0.2413, 0.7442], ["O", "1a", 0.7021, 0.4526, 0.2903], ["O", "1a", 0.7048, 0.9121, 0.2582], ["O", "1a", 0.8443, 0.2557, 0.2921], ["O", "1a", 0.8757, 0.3437, 0.5948], ["O", "1a", 0.891, 0.1013, 0.1042], ["O", "1a", 0.8962, 0.1205, 0.7614], ["O", "1a", 0.9872, 0.8673, 0.7659], ["O", "1a", 0.9956, 0.7833, 0.0969]], "relaxed_in": "r²SCAN+U (U = 1.7 eV on Mn and 1 eV on V)", "starting_structure": "a calculated one from the Materials Project"}, "ground_state": {"method": "r²SCAN+U", "program": "dft", "energy_above_hull_meV_per_atom": 63, "magnetic_order": "ferromagnetic"}, "notes_on_the_results": {"notes": ["Electrons, whose edge lies at the zone-boundary point k = (0, 0.5, 0): 36.0 mₑ at 10° from b, 56 at 24° from [110] and 110 at 9° from the normal to the ab plane, with a harmonic mean of 55. Their density-of-states mass, that of one band with both spins which would hold as many carriers as all their valleys do, is 9.28 mₑ. At the edge's own wavevector, the next band of its spin lies 0.08 eV higher. Among the states within 0.1 eV of the edge, that vertical distance falls to about 0.01 eV. The other spin's edge lies about 0.98 eV higher.", "HSE06 puts the valence top at zone-boundary point k = (0.5, 0, 0), so the holes' masses may differ from these.", "The gap of these bands, 0.46 eV, is well under HSE06's, 1.69, but HSE06 can overstate the gaps of such compounds, so either may be the nearer.", "The real crystal may be a metal, without these band edges.", "The remaining notes are on the crystal's structure and ground state.", "The crystal's relaxation began in space group R3 with 36 atoms in the primitive cell, and didn't keep that symmetry."], "on_the_method": {"known_error": "We have no test on magnets or on bands as narrow as its electrons' and holes', whose masses depend strongly on the functional and the U, and whose real carriers often hop as small polarons."}}, "run_times": {"this_property": ["r²SCAN+U single point with band energies, 4 runs (36 atoms, 96 k-points, spin-polarised): from 2.1 min (bands at 63 k-points) to 8.4 min (bands at 320 k-points) on 16 vCPUs (AMD EPYC), summing to 22 min.", "BoltzTraP2, band interpolation and Boltzmann transport (36 atoms, 7 bands, 222 irreducible k-points): 3 s on 4 vCPUs (AMD EPYC).", "Together these used 5.9 vCPU-hours."]}}